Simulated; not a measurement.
{"formula": "HfTiV4", "space_group": "F-43m", "property": "electric field gradients and quadrupole couplings", "method": {"name": "r²SCAN", "program": "dft", "known_error": "In our tests on 74 crystals, none a known magnet or with a U, 83 quadrupole couplings lay typically 10% from the measured ones, but small ones can be far off, and in four salts with nearly degenerate d orbitals Fe's Mössbauer splittings were mostly 1.6 to 3 times too large."}, "notes": ["The gradients are for atoms at rest. Vzz is the tensor's principal value of largest size. A coupling is the size of eQVzz/h, for the isotope's tabulated quadrupole moment Q (Stone, IAEA, INDC(NDS)-0833, 2021).", "Spin–orbit coupling is left out, which can move the gradients at and beside Hf. In our tests it moved some heavy elements' by next to nothing, and Bi's in Bi₂Se₃ by over half.", "The remaining notes are on the crystal's structure and ground state.", "r²SCAN can give a metal moments that are too large, or that the real one lacks, and can choose the wrong order."], "caution": "Some of these results are doubtful; see the notes after them.", "values": {"sites": {"Hf": {"Vzz_1e21_V_per_m2": -5.49, "asymmetry": 0.0, "isotope": "177Hf", "quadrupole_coupling_size_MHz": 448, "highest_NQR_line_MHz": 95.9}, "Ti": {"Vzz_1e21_V_per_m2": 0.0}, "V": {"Vzz_1e21_V_per_m2": -1.25, "asymmetry": 0.61, "Vzz_axis": "along ⟨111⟩", "isotope": "51V", "quadrupole_coupling_size_MHz": 1.57, "highest_NQR_line_MHz": 0.323}}}, "structure": {"cell": {"a": 7.276}, "sites": [["Hf", "4a", 0, 0, 0], ["Ti", "4c", 0.25, 0.25, 0.25], ["V", "16e", 0.6253, 0.6253, 0.6253]], "relaxed_in": "r²SCAN", "starting_structure": "a calculated one from the Alexandria database"}, "ground_state": {"method": "r²SCAN", "program": "dft", "energy_above_hull_meV_per_atom": 82, "magnetic_order": "antiferromagnetic", "kind_of_order_is_decided_in_this_method": false}, "notes_on_the_results": {"notes": ["By Löwdin's projections, V's d orbitals hold 4.00 electrons, and dxy + dx²−y² − (dxz + dyz)/2 − dz² is 0.00, with z along the axis of Vzz. These counts move charge from anions to cations, so they compare only between sites with like neighbours, and to about 0.03 electron. A positive imbalance makes Vzz more positive, but uneven p orbitals, which aren't counted, often outweigh it.", "At Hf, a coarser mesh of k-points may change the gradient by up to a quarter, or by 0.04 × 10²¹ V/m² where it is small.", "The gradients are those of the magnetic state, whose order, uneven filling of the orbitals or slight distortion can give a site a gradient or an asymmetry that the structure's symmetry forbids. Where it makes a site's atoms differ, the largest is given. Vzz runs from −1.25 to −0.57 at V. An NQR line leaves out the hyperfine field of that order, which would split it.", "The remaining notes are on the crystal's structure and ground state.", "The magnetic order is undecided, since the lowest states are too close to rank with confidence.", "In its magnetic order, a distortion strains the crystal by up to 1.1% and shifts atoms by up to 0.03 Å, which is averaged out in the structure that is given."]}, "run_times": {"this_property": ["r²SCAN single point with electric field gradients, 2 runs (12 atoms, spin-polarised): 44 s (500 k-points) and 1.7 min (1,323 k-points) on 16 vCPUs (Intel Xeon).", "r²SCAN single point (12 atoms, 512 k-points, spin-polarised): 36 s on 16 vCPUs (AMD EPYC).", "Together these used 48 vCPU-minutes."]}}